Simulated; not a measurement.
{"formula": "Y2MgPtO6", "space_group": "R3", "property": "effective masses", "method": {"name": "r²SCAN without spin–orbit coupling or phonons, as the bare bands' conductivity masses, averaged over each edge's carriers at 300 K", "program": "The DFT code and BoltzTraP2 26.3.1", "known_error": "We have no test on the edges of a gap that may lie between d levels, whose masses depend strongly on the functional."}, "notes": ["A carrier's mass is the harmonic mean over directions.", "The distance to the next band is the least at one k-point, among the states within 0.1 eV of the edge.", "Coordinates of k are in the reciprocal axes of the conventional cell.", "The remaining notes are on the crystal's structure and ground state.", "In our tests on compounds of Rh, Ir, Pd, Pt or Au with oxygen or a halogen, the gap in r²SCAN was typically 30 to 50% narrower than HSE06's, which may itself be too wide."], "structure": {"cell": {"a": 5.499, "c": 13.657}, "sites": [["Y", "3a", 0, 0, 0], ["Y", "3a", 0, 0, 0.4965], ["Mg", "3a", 0, 0, 0.2251], ["Pt", "3a", 0, 0, 0.718], ["O", "9b", 0.0682, 0.3464, 0.7942], ["O", "9b", 0.0702, 0.7176, 0.2953]], "relaxed_in": "r²SCAN", "starting_structure": "a calculated one from the Alexandria database"}, "values": {"electron_mass_mₑ": 2.7, "electron_masses_by_direction_mₑ": {"in the ab plane": 3.3, "along c": 2.0}, "electron_density_of_states_mass_mₑ": 5.3, "effective_density_of_conduction_states_at_300_K_per_cm3": 3.1e+20, "conduction_bottom_at": "zone-boundary point k = (0, 0.5, 1)", "distance_to_the_next_conduction_band_eV": 0.33, "hole_mass_mₑ": 2.5, "hole_masses_by_direction_mₑ": {"in the ab plane": 2.5, "along c": 2.3}, "hole_density_of_states_mass_mₑ": 5.2, "effective_density_of_valence_states_at_300_K_per_cm3": 3e+20, "valence_top_at": "zone-boundary point k = (0, 0.5, 1)", "distance_to_the_next_valence_band_eV": 0.29}, "ground_state": {"method": "r²SCAN", "program": "dft", "energy_above_hull_meV_per_atom": 81, "magnetic_order": "none"}, "notes_on_the_results": {"notes": ["The remaining notes are on the crystal's structure and ground state.", "Another structure of this formula, one built by analogy with a form of Gd₂MgPtO₆, in space group P2_1/c, lies 60 meV per atom below the crystal."]}, "run_times": {"this_property": ["r²SCAN single point with band energies, 2 runs (10 atoms, 98 k-points): 9 s (bands at 74 k-points) and 14 s (bands at 128 k-points) on 4 vCPUs (AMD EPYC).", "r²SCAN single point with band energies, 3 runs (10 atoms, 98 k-points): from 9 s (bands at 320 k-points) to 14 s (bands at 287 k-points) on 16 vCPUs (AMD EPYC), summing to 35 s.", "BoltzTraP2, band interpolation and Boltzmann transport (10 atoms, 4 bands, 465 irreducible k-points): 9 s on 4 vCPUs (AMD EPYC).", "Together these used 11 vCPU-minutes."]}}